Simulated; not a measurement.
{"formula": "MgGeP2", "space_group": "I-42d", "property": "Seebeck coefficient against doping and temperature", "of": {"carriers": "electrons"}, "method": {"name": "Boltzmann equation at a constant relaxation time, on r²SCAN's bands with spin–orbit coupling", "program": "The DFT code and BoltzTraP2 26.3.1", "known_error": "In our only tests with gaps over 1 eV in r²SCAN, on three oxides and TiCoSb, whose gaps reach 2.2 eV, it fell short of all 14 measured coefficients, typically by a third."}, "notes": ["BoltzTraP2 interpolated the bands from 253 k-points that symmetry leaves distinct, and misses further points near the edges by about 2 meV.", "Each mass is that of one parabolic band with as many electrons and the same conductivity or Seebeck coefficient.", "The values without an axis are for grains of all orientations side by side.", "While one sign of carrier conducts, the coefficient depends on how the relaxation time changes with energy, and not on its length. The second set of values has scattering in proportion to the density of states, which in doped crystals missed measurements by more, nearly always falling short, and sometimes had the wrong sign.", "Doping only moves the Fermi level in the static crystal's bands, which is crude at 10²¹ per cm³. Phonon drag and polarons are left out, and whether the crystal can be so doped or so heated isn't calculated.", "The remaining notes are on the crystal's structure and ground state.", "The gap in r²SCAN is typically 20 to 30% too narrow, by our tests."], "caution": "Some of these results are doubtful; see the notes after them.", "structure": {"cell": {"a": 5.766, "c": 10.611}, "sites": [["Mg", "4a", 0, 0, 0], ["Ge", "4b", 0, 0, 0.5], ["P", "8d", 0.2805, 0.25, 0.125]], "relaxed_in": "r²SCAN", "starting_structure": "a calculated one from the Materials Project"}, "values": {"net_doping_per_cm3": [1e+18, 1e+19, 1e+20, 1e+21], "seebeck_coefficient_microvolt_per_K": {"300 K": [-508, -315, -141, -44], "600 K": [-610, -412, -223, -91], "900 K": [-676, -478, -285, -132]}, "seebeck_coefficient_with_scattering_by_density_of_states_microvolt_per_K": {"300 K": [-394, -213, -93, -4], "600 K": [-530, -335, -160, -21], "900 K": [-594, -397, -208, -46]}, "seebeck_coefficient_by_axis_microvolt_per_K": {"a": {"300 K": [-501, -308, -137, -45], "600 K": [-606, -409, -221, -95], "900 K": [-676, -478, -287, -138]}, "c": {"300 K": [-521, -326, -148, -42], "600 K": [-615, -418, -227, -86], "900 K": [-675, -477, -284, -122]}}, "conductivity_over_relaxation_time_1e18_per_ohm_m_s": {"300 K": [0.066, 0.65, 6.0, 46], "600 K": [0.057, 0.57, 5.5, 44], "900 K": [0.05, 0.5, 4.9, 41]}, "conductivity_over_relaxation_time_by_axis_1e18_per_ohm_m_s": {"a": {"300 K": [0.063, 0.62, 5.5, 40], "600 K": [0.052, 0.52, 4.9, 40], "900 K": [0.045, 0.45, 4.4, 37]}, "c": {"300 K": [0.072, 0.72, 7.0, 57], "600 K": [0.067, 0.67, 6.5, 54], "900 K": [0.06, 0.6, 5.8, 48]}}, "undoped_seebeck_coefficient_microvolt_per_K": {"900 K": -222}, "undoped_seebeck_coefficient_with_scattering_by_density_of_states_microvolt_per_K": {"900 K": -98}, "undoped_seebeck_coefficient_by_axis_microvolt_per_K": {"a": {"900 K": -185}, "c": {"900 K": -282}}, "undoped_conductivity_over_relaxation_time_1e18_per_ohm_m_s": {"900 K": 0.00019}, "undoped_conductivity_over_relaxation_time_by_axis_1e18_per_ohm_m_s": {"a": {"900 K": 0.00017}, "c": {"900 K": 0.00022}}, "undoped_carriers_of_each_sign_per_cm3": {"900 K": 2200000000000000.0}, "fermi_level_above_the_conduction_band_bottom_eV": {"300 K": [-0.07, -0.01, 0.07, 0.28], "600 K": [-0.22, -0.1, 0.03, 0.26], "900 K": [-0.4, -0.22, -0.03, 0.22]}, "conductivity_mass_in_electron_masses": {"300 K": [0.43, 0.43, 0.47, 0.61], "600 K": [0.49, 0.5, 0.52, 0.64], "900 K": [0.56, 0.56, 0.58, 0.69]}, "seebeck_mass_in_electron_masses": {"300 K": [1.1, 1.1, 1.2, 1.5], "600 K": [1.2, 1.2, 1.3, 1.6], "900 K": [1.4, 1.4, 1.4, 1.7]}, "highest_power_factor_over_relaxation_time_1e10_W_per_m_K2_s": {"300 K": 12, "600 K": 37, "900 K": 71}, "doping_at_that_power_factor_per_cm3": {"300 K": 1e+20, "600 K": 1e+21, "900 K": 1e+21}, "seebeck_coefficient_at_that_power_factor_microvolt_per_K": {"300 K": -141, "600 K": -91, "900 K": -132}, "with_a_coefficient_of_at_least_100_microvolt_per_K": {"highest_power_factor_over_relaxation_time_1e10_W_per_m_K2_s": {"600 K": 35}, "doping_at_that_power_factor_per_cm3": {"600 K": 7e+20}, "seebeck_coefficient_at_that_power_factor_microvolt_per_K": {"600 K": -101}}, "gap_of_these_bands_eV": 1.73}, "ground_state": {"method": "r²SCAN", "program": "dft", "energy_above_hull_meV_per_atom": 4, "magnetic_order": "none"}, "notes_on_the_results": {"notes": ["The bands have a gap of 1.73 eV, against a gap of 1.73 eV without spin–orbit coupling.", "Within 0.3 eV of their bottom, the conduction bands have minima at Γ (one valley), at a point near k = (0.14, 0, 1) (4 valleys, 0.03 eV higher) and at the zone-boundary point k = (0.5, 0.5, 0) (2 valleys, 0.26 eV higher). Here k is in the reciprocal axes of the conventional cell. Valleys with a barrier of under 15 meV between them count as one.", "The undoped values hang on the gap, and the coefficient above all on the assumption that electrons and holes have the same relaxation time. At 900 K they hold only for a perfect crystal, since a real one's defects can outnumber so few carriers. At 900 K the coefficient can be tens of μV/K off, since the sums count no state over 18 kT from the Fermi level. At 300 and 600 K the gap is too wide for the sums to give them.", "The highest power factor is sought among the dopings of 10¹⁷ to 10²¹ per cm³ that give the coefficient the carriers' own sign, and leave the Fermi level within 0.5 eV of the gap. At 600 and 900 K it is still rising at one of those limits. At 600 K its coefficient is under 100 μV/K in size, so the carriers' own conduction of heat would leave a poor thermoelectric."]}, "run_times": {"this_property": ["r²SCAN+SOC single point with band energies, 3 runs (8 atoms, 75 k-points): from 11 s (bands at 30 k-points) to 34 s (bands at 130 k-points) on 16 vCPUs (AMD EPYC), summing to 74 s.", "r²SCAN+SOC single point with band energies (8 atoms, 75 k-points, bands at 14 k-points): 20 s on 4 vCPUs (AMD EPYC).", "BoltzTraP2, band interpolation and Boltzmann transport (8 atoms, 18 bands, 253 irreducible k-points): 19 s on 4 vCPUs (AMD EPYC).", "BoltzTraP2, band interpolation and search for valleys (8 atoms, 18 bands, 253 irreducible k-points): 14 s on 4 vCPUs (AMD EPYC).", "Together these used 23 vCPU-minutes."]}}